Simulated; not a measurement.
{"material": "amorphous SiO₂/largely crystalline HfO₂ with an oxide layer of 75% In and 25% Ho", "family": "dipole layers between amorphous silica and largely crystalline hafnia", "design": {"dopant": "Ho", "codopant": "In", "share": 75}, "added_cations_1e14_per_cm2": {"Ho": 1.81, "In": 5.44}, "method": "Learned potentials made this structure. NEP89 quenched the two films, and PET-MAD relaxed them, and then, with every mass set to 25 u, melted the middle of the stack at 5000 K, held it at 3200 K for 4.5 ps, cooled it to 1400 K in 9 ps and then to 100 K, and relaxed it. r²SCAN in our DFT code at 500 eV (PAW, Γ point, dipole correction) then relaxed it for up to 12 steps, towards 0.12 eV/Å. Atoms tagged 0 stayed where the potentials put them, and those tagged 2 moved as one body. The undoped stacks' and crystalline oxides' values were calculated beforehand in our DFT code, with the same PAW files. A threshold shift is the vacuum step of a blank, which is the same stack with a layer of HfO₂, less this stack's. The learned potential is poor for open 4f shells, so it melted Y in place of Ho, and only the DFT relaxation tells the two apart. There Ho is trivalent, with its 4f electrons held in the core, so their levels are left out of the gap.", "check_against_measurements": "This method missed its check: for six elements, differences between mean shifts were 0.32 V off, where 0.25 was allowed and predicting no change gives 0.44. That supports a large change's direction, and not its size. The other quantities are unchecked. No measured shift was compared for Ho. No measured shift was compared for In.", "limits": "There is no silicon channel, gate metal or fixed charge, and the layer was put at the interface by hand. The potentials have no explicit long-range electrostatics. PET-MAD's energies favour large dipoles more than r²SCAN's do, so it probably exaggerates differences between layers. The slab's free faces can set its gap. The melt's height is fixed by an assumed volume for each oxide, which the added thickness mostly repeats.", "note": "This is one small glass. Its step scatters from glass to glass by 0.6 to 1.2 V, depending on the layer, so only the mean of many is a prediction. A state's shares are as our DFT code divides it among the atoms, and another division would give other shares.", "caution": "Some of these results are doubtful; see the notes after them.", "zero_of_the_shifts": "The blank only adds HfO₂ to HfO₂, which should shift nothing, yet its vacuum step lies 0.26 ± 0.05 V from that of the stack with no layer, for an unknown cause. So the zero of these shifts is unsure by about that much, and those from the blank were mostly more negative than the measured ones. This layer's mean shift is negative from the blank and positive from the stack with no layer, so the calculation doesn't show which way it moves a threshold.", "threshold_shift_of_all_cells_V": {"mean": -0.193, "standard_error": 0.067, "cells": 126, "mean_from_the_stack_with_no_layer": 0.059}, "r2SCAN": {"vacuum_step_hafnia_less_silica_eV": -2.082, "slab_gap_eV": 3.717, "highest_filled_state_shares": {"O": 0.95, "Si": 0.03, "Hf": 0.0, "In": 0.02, "Ho": 0.0}, "lowest_empty_state_shares": {"O": 0.59, "Si": 0.04, "Hf": 0.08, "In": 0.28, "Ho": 0.02}, "threshold_shift_V": 0.66, "largest_force_left_eV_per_angstrom": 0.247, "dopants": {"Ho": {"effective_coordination_number": 4.86, "oxygen_bond_angstrom": 2.225, "share_of_its_oxygens_on_Si": 0.6, "share_of_its_oxygens_on_Hf": 0.2}, "In": {"effective_coordination_number": 4.7, "oxygen_bond_angstrom": 2.116, "share_of_its_oxygens_on_Si": 0.5, "share_of_its_oxygens_on_Hf": 0.54}}, "Si_O_Si_bridges": 39, "oxygens_on_one_Si": 18, "O_O_bonds": 0}, "structure_from_the_learned_potentials": {"cell_angstrom": [10.5, 10.5, 29.0], "elements": "O O Si O O O O O O Si Si O Si Si Si O O O Si O O O Si O O O Si Si O O Si O O O Si O Si O O Si O O O O O Si O Si O Si Si O O Si Si Si O O O O O Si O O O O Si Si O O O O Hf Hf O Hf O O Hf O Hf O O Hf Hf O Hf O Hf O O O O O O Hf O O O O O Hf O Hf O O Hf Hf O O Hf O O O O O O O O O Hf O O O O Hf O O Hf Hf Hf O O Hf O Hf Hf O O O O O Hf O O O O O In In O In O O O Ho O O In In O O In Ho", "tags": "10000100011111010100010000011110100100011101110110011100100100010010101011121212111122212122221111112211112121212221212212112212111122222222112211111111111111111111", "positions_angstrom": [[5.272, 4.389, 10.189], [2.27, 1.735, 8.399], [4.449, 5.534, 6.201], [8.019, 7.15, 5.208], [8.524, 3.012, 6.433], [0.567, 4.724, 10.514], [5.318, 6.712, 5.46], [0.569, 9.319, 8.649], [6.514, 10.289, 7.699], [3.113, 0.794, 9.544], [7.892, 5.398, 14.289], [5.814, 8.756, 9.771], [8.398, 1.854, 12.058], [9.865, 10.435, 13.947], [6.81, 8.898, 8.516], [7.702, 0.759, 11.1], [5.598, 1.404, 5.836], [8.331, 9.025, 9.116], [6.651, 0.181, 6.101], [6.735, 7.722, 7.406], [9.37, 0.597, 7.852], [2.547, 0.353, 11.199], [8.494, 4.187, 7.546], [1.124, 5.967, 8.324], [9.398, 8.479, 6.899], [2.342, 7.92, 7.177], [1.857, 1.486, 6.811], [9.613, 4.131, 10.142], [4.54, 1.32, 9.967], [0.1, 9.202, 13.207], [8.378, 6.242, 11.703], [7.057, 4.287, 8.246], [2.88, 8.396, 16.208], [2.818, 5.676, 6.107], [5.484, 4.293, 8.591], [1.978, 4.935, 14.519], [4.62, 2.615, 6.334], [8.17, 0.663, 5.664], [8.886, 5.684, 7.129], [5.913, 7.984, 11.221], [9.577, 1.21, 12.979], [4.91, 6.752, 11.3], [1.88, 10.378, 6.579], [1.235, 7.43, 10.488], [9.161, 2.983, 11.175], [1.454, 5.961, 9.918], [4.791, 5.529, 7.796], [3.59, 4.985, 14.117], [2.898, 10.124, 13.73], [1.972, 9.331, 7.812], [1.638, 6.504, 6.857], [7.44, 7.538, 11.407], [3.863, 4.714, 12.509], [4.238, 5.303, 11.066], [9.27, 1.555, 6.529], [6.573, 7.714, 5.786], [9.708, 6.602, 12.481], [0.367, 1.914, 6.252], [4.869, 4.063, 5.601], [2.412, 7.528, 13.224], [4.868, 2.918, 7.935], [9.285, 6.987, 6.247], [3.149, 9.836, 8.804], [4.851, 2.935, 18.818], [9.59, 3.572, 8.574], [6.321, 9.27, 5.314], [3.027, 0.975, 12.799], [9.541, 9.507, 8.155], [7.492, 5.3, 12.737], [3.066, 2.214, 6.014], [2.972, 5.463, 10.112], [0.346, 6.641, 5.856], [4.856, 4.798, 19.513], [8.398, 4.727, 19.644], [10.193, 0.498, 20.148], [3.084, 0.753, 22.254], [6.563, 0.609, 20.082], [8.334, 9.845, 21.776], [4.933, 9.649, 19.695], [6.582, 7.44, 23.789], [6.48, 1.673, 18.157], [6.962, 4.284, 15.108], [10.052, 5.886, 20.147], [5.834, 2.589, 14.469], [10.083, 6.001, 22.266], [3.08, 4.627, 23.739], [8.337, 3.336, 23.362], [5.367, 9.092, 12.277], [4.835, 8.588, 23.36], [6.595, 5.575, 20.131], [1.335, 7.117, 21.973], [4.832, 1.872, 21.969], [4.834, 7.119, 21.971], [3.082, 9.877, 23.722], [8.415, 0.799, 18.239], [8.286, 9.662, 19.483], [8.799, 5.601, 17.818], [8.471, 9.927, 14.605], [9.926, 3.368, 19.662], [8.274, 8.581, 17.61], [10.082, 7.439, 23.788], [3.084, 6.0, 22.266], [3.07, 0.463, 20.131], [1.18, 4.692, 19.643], [4.202, 3.625, 14.794], [1.698, 2.98, 18.753], [6.583, 6.003, 22.263], [10.327, 1.795, 18.449], [10.088, 2.186, 23.782], [7.464, 3.444, 18.363], [8.334, 8.591, 23.36], [3.037, 5.484, 20.122], [8.339, 4.595, 21.783], [1.338, 1.871, 21.964], [1.329, 9.842, 21.775], [4.891, 0.287, 18.07], [6.586, 9.883, 23.732], [5.654, 9.008, 15.385], [4.839, 9.844, 21.776], [10.088, 4.629, 23.74], [1.371, 9.704, 19.709], [3.084, 2.183, 23.789], [4.364, 6.255, 14.706], [1.252, 0.283, 18.034], [4.829, 4.593, 21.783], [4.833, 3.336, 23.364], [7.665, 6.873, 14.905], [6.584, 4.63, 23.734], [3.04, 7.124, 17.695], [7.486, 8.646, 15.677], [9.9, 7.257, 17.767], [4.568, 5.955, 17.95], [8.332, 7.12, 21.971], [10.086, 0.752, 22.256], [6.584, 2.189, 23.785], [1.334, 8.586, 23.36], [6.584, 0.754, 22.257], [3.086, 7.437, 23.792], [10.083, 9.881, 23.731], [8.335, 1.871, 21.969], [10.208, 8.563, 19.343], [1.309, 6.163, 18.11], [1.336, 3.335, 23.362], [1.334, 4.591, 21.78], [10.488, 7.685, 16.024], [6.418, 1.812, 16.18], [7.214, 2.393, 13.051], [3.107, 8.491, 19.177], [4.172, 8.244, 14.156], [2.042, 10.201, 15.769], [2.007, 2.106, 13.186], [3.221, 1.66, 18.214], [9.404, 4.926, 14.777], [0.325, 0.574, 15.114], [2.734, 1.618, 16.203], [1.298, 2.822, 15.028], [4.613, 1.426, 12.947], [6.57, 8.602, 19.632], [8.499, 3.945, 16.498], [1.629, 8.846, 11.862], [8.589, 5.4, 10.326], [10.143, 2.774, 16.72], [5.752, 0.532, 11.398], [0.534, 6.717, 14.11]]}, "structure_after_r2SCAN": {"cell_angstrom": [10.5, 10.5, 29.0], "elements": "O O Si O O O O O O Si Si O Si Si Si O O O Si O O O Si O O O Si Si O O Si O O O Si O Si O O Si O O O O O Si O Si O Si Si O O Si Si Si O O O O O Si O O O O Si Si O O O O Hf Hf O Hf O O Hf O Hf O O Hf Hf O Hf O Hf O O O O O O Hf O O O O O Hf O Hf O O Hf Hf O O Hf O O O O O O O O O Hf O O O O Hf O O Hf Hf Hf O O Hf O Hf Hf O O O O O Hf O O O O O In In O In O O O Ho O O In In O O In Ho", "tags": "10000100011111010100010000011110100100011101110110011100100100010010101011121212111122212122221111112211112121212221212212112212111122222222112211111111111111111111", "positions_angstrom": [[5.265, 4.427, 10.196], [2.27, 1.735, 8.399], [4.449, 5.534, 6.201], [8.019, 7.15, 5.208], [8.524, 3.012, 6.433], [0.56, 4.693, 10.518], [5.318, 6.712, 5.46], [0.569, 9.319, 8.649], [6.514, 10.289, 7.699], [3.099, 0.811, 9.499], [8.018, 5.162, 13.943], [5.774, 8.784, 9.734], [8.319, 1.757, 11.736], [9.725, 10.221, 13.58], [6.81, 8.898, 8.516], [7.578, 0.888, 10.608], [5.598, 1.404, 5.836], [8.334, 9.005, 9.118], [6.651, 0.181, 6.101], [6.735, 7.722, 7.406], [9.37, 0.597, 7.852], [2.464, 0.373, 11.059], [8.494, 4.187, 7.546], [1.124, 5.967, 8.324], [9.398, 8.479, 6.899], [2.342, 7.92, 7.177], [1.857, 1.486, 6.811], [9.603, 4.152, 10.104], [4.493, 1.379, 9.942], [0.098, 8.987, 13.008], [8.278, 6.217, 11.535], [7.057, 4.287, 8.246], [2.94, 8.592, 15.932], [2.818, 5.676, 6.107], [5.484, 4.293, 8.591], [1.797, 4.753, 14.204], [4.62, 2.615, 6.334], [8.17, 0.663, 5.664], [8.886, 5.684, 7.129], [5.878, 8.046, 11.184], [9.463, 0.884, 12.485], [4.88, 6.817, 11.271], [1.88, 10.378, 6.579], [1.124, 7.375, 10.499], [9.109, 3.05, 11.166], [1.436, 5.93, 9.916], [4.791, 5.529, 7.796], [3.427, 4.874, 14.151], [2.749, 10.125, 13.487], [1.972, 9.331, 7.812], [1.638, 6.504, 6.857], [7.398, 7.564, 11.355], [4.032, 4.835, 12.62], [4.258, 5.342, 11.101], [9.27, 1.555, 6.529], [6.573, 7.714, 5.786], [9.561, 6.43, 12.429], [0.367, 1.914, 6.252], [4.869, 4.063, 5.601], [2.489, 7.472, 12.989], [4.868, 2.918, 7.935], [9.285, 6.987, 6.247], [3.149, 9.836, 8.804], [4.778, 2.767, 18.391], [9.59, 3.572, 8.574], [6.321, 9.27, 5.314], [2.897, 1.018, 12.628], [9.541, 9.507, 8.155], [7.37, 5.192, 12.461], [3.066, 2.214, 6.014], [2.941, 5.445, 10.218], [0.346, 6.641, 5.856], [4.843, 4.626, 19.104], [8.376, 4.534, 19.249], [10.128, 0.251, 19.752], [3.057, 0.515, 21.832], [6.516, 0.415, 19.687], [8.306, 9.606, 21.353], [4.836, 9.402, 19.236], [6.555, 7.201, 23.366], [6.416, 1.46, 17.84], [6.92, 4.194, 14.764], [10.049, 5.702, 19.692], [5.733, 2.56, 14.229], [10.056, 5.762, 21.843], [3.052, 4.388, 23.317], [8.31, 3.098, 22.939], [5.355, 9.17, 12.231], [4.808, 8.349, 22.937], [6.585, 5.394, 19.742], [1.308, 6.878, 21.551], [4.805, 1.633, 21.546], [4.807, 6.88, 21.548], [3.054, 9.639, 23.3], [8.351, 0.578, 17.855], [8.278, 9.445, 19.082], [8.811, 5.369, 17.407], [8.345, 9.666, 14.207], [9.871, 3.166, 19.321], [8.373, 8.32, 17.257], [10.055, 7.2, 23.366], [3.057, 5.762, 21.843], [3.048, 0.252, 19.71], [1.186, 4.474, 19.231], [4.164, 3.603, 14.819], [1.634, 2.726, 18.431], [6.556, 5.765, 21.84], [10.286, 1.579, 18.149], [10.06, 1.948, 23.36], [7.351, 3.261, 18.051], [8.307, 8.352, 22.938], [3.021, 5.205, 19.752], [8.312, 4.357, 21.36], [1.311, 1.632, 21.541], [1.302, 9.604, 21.353], [4.836, 0.12, 17.65], [6.559, 9.644, 23.309], [5.686, 8.561, 15.199], [4.812, 9.605, 21.354], [10.061, 4.39, 23.317], [1.431, 9.422, 19.282], [3.056, 1.945, 23.366], [3.706, 6.21, 15.069], [1.188, 0.057, 17.645], [4.802, 4.354, 21.36], [4.806, 3.098, 22.941], [7.967, 6.599, 14.701], [6.557, 4.391, 23.311], [3.058, 6.87, 16.961], [7.545, 8.358, 15.391], [9.993, 6.98, 17.473], [4.59, 5.898, 17.661], [8.305, 6.881, 21.549], [10.058, 0.513, 21.833], [6.556, 1.951, 23.362], [1.307, 8.348, 22.937], [6.556, 0.515, 21.834], [3.059, 7.198, 23.369], [10.056, 9.642, 23.308], [8.308, 1.632, 21.546], [10.244, 8.317, 18.991], [1.394, 5.884, 17.675], [1.309, 3.097, 22.939], [1.307, 4.353, 21.358], [10.755, 7.501, 15.788], [6.388, 1.695, 15.84], [7.125, 2.135, 12.808], [3.076, 8.268, 18.7], [4.047, 8.316, 14.032], [1.755, 10.158, 15.507], [1.859, 2.151, 12.904], [3.169, 1.506, 17.738], [9.44, 4.442, 14.383], [0.07, 0.496, 14.735], [2.42, 1.627, 15.811], [0.87, 2.767, 14.653], [4.475, 1.457, 12.83], [6.53, 8.439, 19.166], [8.349, 3.685, 16.189], [1.697, 8.889, 11.69], [8.606, 5.458, 10.149], [9.98, 2.541, 16.449], [5.732, 0.596, 11.324], [0.601, 6.649, 13.809]]}, "notes_on_the_results": {"known_limit": "Where our DFT code holds a lanthanide's 4f shell in the core, it uses pslibrary's PAW files with an added f projector. That projector was set by agreement with VASP, so a repeat in VASP isn't wholly independent. "}, "run_times": ["melt and quench of 2 cells with the learned potential PET-MAD, 64 runs (164 atoms): 1,989 to 6,169 s each on 4 vCPUs (AMD EPYC, Intel Xeon).", "r²SCAN relaxation in our DFT code, 128 runs (164 atoms): 141 to 1,187 s each on 16 vCPUs (AMD EPYC, Intel Xeon).", "HSE06 single point in our DFT code, 4 runs (164 atoms): 423 to 1,317 s each on 16 vCPUs (AMD EPYC, Intel Xeon)."]}